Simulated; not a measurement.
{"formula": "Zn3P2", "space_group": "P4_2/nmc", "property": "relaxed structure and formation energy", "method": {"name": "r²SCAN", "program": "our DFT code", "known_error": "On compounds other than oxides and halides in our tests, it missed measured formation enthalpies by 0.06 eV per atom and volumes by 1.6% on average. Its competing phases and elements may have used any of our builds. Put on one zero, their energies agreed within 0.13 meV per atom in nine of ten, but about one magnetic run in fifty ended in another state."}, "notes": ["A learned potential took the relaxation's first steps, and DFT finished it. No distortion of lower symmetry was looked for, except any that an order of spins or orbitals brings, so the crystal may be unstable against one.", "The hull is built from a list of measured and predicted phases of these elements, in the same method. Most of those were relaxed by a learned potential and then loosely by DFT, which in a few left the potential's cell as it was.", "A label such as Zn1 counts that element's sites, in the structure's order.", "The formation energy is relative to hcp Zn and black P (measured enthalpies usually start from red P or else from white P, which lies higher)."], "caution": "Some of these results are doubtful; see the notes after them.", "values": {"formation_energy_eV_per_atom": -0.276, "energy_above_hull_meV_per_atom": 0, "cohesive_energy_eV_per_atom": 2.51, "band_gap_eV": 0.68, "gap_is_direct": true, "least_direct_gap_eV": 0.68, "density_g_per_cm3": 4.69, "volume_Å3_per_atom": 18.27, "magnetic_order": "none", "dimensions_of_bonding": 3, "is_polar": false, "nearest_neighbours_Å": {"Zn–P": 2.32}, "neighbours": {"Zn1": "4 P (1 at 2.35, 2 at 2.39 and 1 at 2.76 Å) and 3 Zn (1 at 2.98 and 2 at 3.04 Å) [ZnP₄ tetrahedron, uneven bonds, angles 102 to 117°]", "Zn2": "4 P (2 at 2.32 and 2 at 2.59 Å) and 5 Zn (1 at 2.98, 2 at 3.04 and 2 at 3.08 Å) [ZnP₄ tetrahedron, uneven bonds, angles 100 to 120°]", "Zn3": "4 P (1 at 2.36, 2 at 2.39 and 1 at 2.77 Å) [ZnP₄ tetrahedron, uneven bonds, angles 101 to 117°]", "P1": "6 Zn (2 at 2.32, 2 at 2.36 and 2 at 2.76 Å)", "P2": "6 Zn (2 at 2.32, 2 at 2.35 and 2 at 2.77 Å)", "P3": "6 Zn (4 at 2.39 and 2 at 2.59 Å)"}, "lowest_mixture_of_other_formulas": [{"formula": "ZnP", "space_group": "Pbca", "share_of_atoms": 0.8, "formation_energy_eV_per_atom": -0.255, "structure_is_by_analogy": true}, {"formula": "Zn", "share_of_atoms": 0.2}], "energy_above_that_mixture_meV_per_atom": -73}, "measured": ["Measured at an unlisted temperature: a = 8.078 Å and c = 11.397 Å (Zhurnal Strukturnoi Khimii 45, 889, 2004; COD 1539991). The relaxed volume is 1.7% smaller. In the measured cell, the relaxed fractional coordinates put every atom within 0.03 Å of its measured place.", "The measured enthalpy of formation is −0.359 ± 0.022 eV per atom, from black phosphorus, at 298 K, from electromotive forces of galvanic cells, taken here to be of the form with space group P4_2/nmc (quoted by Ghasemi et al., Materialia, 2019).", "The measured band gap is 1.52 eV, a direct gap, at an unstated temperature, from absorption, by ellipsometry, on a monocrystalline film, taken here to be of the form with space group P4_2/nmc (Stutz et al., Faraday Discussions, 2022).", "The measured highest Raman-active phonon that isn't an LO mode is 362 cm⁻¹, at 12 K, by Raman scattering, on a single-crystal nanowire (Stutz et al., 2021).", "The measured electron affinity is 3.6 eV (quoted by Bosco et al., Journal of Applied Physics, 2013).", "A measured enthalpy of formation is usually for about 298 K, and from the elements in their standard states. It includes zero-point motion and the heat that the compound and its elements take up from 0 K, which a calculated formation energy leaves out.", "A measured gap includes the effects of vibrations and of spin–orbit coupling, which usually narrow it, and an optical one is lower again by the exciton's binding. Where the gap is indirect, a value that isn't said to be direct or indirect may be the lowest direct gap.", "Measured: band gap 1.5 eV.", "Measured: band gap 1.5 eV (tetragonal, direct).", "Measured: band gap 1.5 eV (300 K, direct).", "Measured: density 4.54 g/cm³ (300 K, X-ray).", "Measured: density 4.55 g/cm³ (288 to 298 K).", "Measured: formation enthalpy -159 kJ/mol (tetragonal, 298 K).", "Measured: formation enthalpy -159.1 kJ/mol (298 K).", "Measured: formation enthalpy -165.3 kJ/mol (298 K).", "Measured: volume 18.59 Å³/atom (diffraction)."], "structure": {"origin_choice": 2, "cell": {"a": 8.03, "c": 11.336}, "sites": [["Zn", "8g", 0.25, 0.0332, 0.1352], ["Zn", "8g", 0.25, 0.5028, 0.3973], ["Zn", "8g", 0.25, 0.5335, 0.8568], ["P", "4c", 0.75, 0.25, 0.003], ["P", "4d", 0.25, 0.25, 0.4958], ["P", "8f", 0.0038, 0.9962, 0.25]], "relaxed_in": "r²SCAN", "before_relaxation": {"source": "a measured one from the Crystallography Open Database", "space_group": "P4_2/nmc", "origin_choice": 2, "cell": {"a": 8.078, "c": 11.397}, "sites": [["Zn", "8g", 0.25, 0.0325, 0.1334], ["Zn", "8g", 0.25, 0.5033, 0.3962], ["Zn", "8g", 0.25, 0.5324, 0.8568], ["P", "4c", 0.75, 0.25, 0.0029], ["P", "4d", 0.25, 0.25, 0.4943], ["P", "8f", 0.0043, 0.9957, 0.25]]}}, "notes_on_the_results": {"notes": ["With a gap as narrow as this crystal's, r²SCAN can put the wrong valley lowest, as it does in Ge.", "Through its 4 P, Zn1 shares edges with 4 Zn, and corners with 12 Zn (Zn–P–Zn 96 to 172°). Through its 4 P, Zn2 shares edges with 5 Zn, and corners with 10 Zn (Zn–P–Zn 109 to 168°). Through its 4 P, Zn3 shares edges with 3 Zn, and corners with 14 Zn (Zn–P–Zn 92 to 172°).", "Only estimates put some other structures of this formula higher, so one may still be lower. They rest partly on a stored DFT result in ABINIT's r²SCAN, shifted by a fit to the scale of our DFT code's r²SCAN, and partly on a structure that a learned potential relaxed, and DFT didn't. The nearest are in space groups Ia-3 and Pn-3m, and are estimated to lie about 20 and 190 meV per atom higher.", "The relaxed crystal is itself among the listed phases, one from the Materials Project, and the Materials Project or the COD lists a sample in its space group.", "No moments survive from a start with parallel spins.", "The band gap is direct, at Γ.", "At its size, the gap in r²SCAN is typically 20 to 40% too narrow, by our tests, and can be under half the real one."]}, "run_times": {"relaxation_and_ground_state": ["The learned potential PET-MAD, first guess at the structure, which DFT may not use (40 atoms): 10 s on 4 vCPUs (AMD EPYC).", "Our DFT code, r²SCAN single point, 2 runs (40 atoms): 62 s (64 k-points) and 95 s (18 k-points, spin-polarised) on 4 vCPUs.", "Our DFT code, r²SCAN relaxation (40 atoms, 36 k-points, 5 steps): 21 s on 16 vCPUs (Intel Xeon).", "Our DFT code, r²SCAN single point with band energies (40 atoms, 36 k-points, bands at 42 k-points): 40 s on 16 vCPUs (Intel Xeon).", "Our DFT code, r²SCAN single point with band energies (40 atoms, 36 k-points, bands at 4 k-points): 24 s on 4 vCPUs (AMD EPYC 9R45).", "Together these used 29 vCPU-minutes."]}}